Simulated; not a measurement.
{"material": "ZrGa₂ on GaN(000-1)", "family": "contacts to nitride semiconductors", "design": {"semiconductor": "GaN", "face": "(000-1)", "contact": "ZrGa2"}, "name": "ZrGa₂ on GaN(000-1)", "semiconductor": "GaN", "semiconductor_face": "(000-1)", "contact": "ZrGa2", "contact_structure": "relaxed from COD 1522709", "contact_space_group": "Cmmm", "spin": "none, so any magnetic order is left out", "terminating_element": null, "segregated_element": null, "method": "Periodic cells of alternating semiconductor and contact, each with two interfaces and its own orientation of the contact, which takes the strain. The learned potential PET-MAD chose each cell's endings and arrangement. Our DFT code then relaxed all but the semiconductor's middle in r²SCAN (PAW, 480 eV). A barrier joins r²SCAN's Fermi level to the bulk's HSE06 band edges through the electrostatic potential in that middle, with spin–orbit coupling in the valence edge. It is the named face's, and the interface energy is the mean of that face's and the opposite one's. The interface energy is against the bulk semiconductor and the strained contact, whose strain energy is the learned potential's, at the chemical potentials given, which are in the middle of any range that is left free, and against the pure element for any added atoms. That with no reservoir has each cell at the potentials that favour it least, of those that the two crystals allow. A relaxation has settled once its forces are under 0.12 eV/Å and the next step promises under 0.03 eV, or once they are under 0.35 eV/Å and two steps have gained under 0.03 eV.", "check_against_measurements": {"summary": "This method failed its comparison with measurements on such contacts. Against published electron barriers of 13 contacts on GaN and AlN, it was 1.16 eV off (root mean square), though studies of n-type and p-type layers differ by more than that among themselves. Within one study, the difference between two contacts was 1.00 eV off, which is worse than the 0.42 eV of predicting none. AlGaN₂, BN, most compounds and interface energies are unchecked. That comparison came before the search was made to favour stoichiometric faces, and a rerun of most of its cases was still worse than predicting none. The calculated gaps of GaN and AlN are 3.15 and 5.61 eV, against a measured 3.43 (Liu et al., MRS Proceedings) and 6.02 (Physical Review B 82, 075208, 2010). So these values are this method's, and aren't known to be a real contact's.", "properties": {}}, "notes": ["with one cell, the barrier is that of the arrangement found, and another search could give a different one", "on this polar face the barrier is rough, as the potential's slope in the semiconductor's middle is followed in a straight line to the face", "every interface is clean and at 0 K; the search lets the outer 3 to 4 Å of each crystal mix, which for a reactive metal can take up most or all of the contact, as that may be only 11 Å thick", "the search is short and can miss the lowest arrangement, and the barriers have no image lowering or band bending", "the k-mesh is shifted to leave out the zone's centre, so states at a band's very edge aren't sampled; a negative barrier means that the Fermi level lies in the band, and its size is rough", "VASP supplied the band edges' small steps from the k-mesh to the true extrema, and the spin–orbit shift", "in choosing the cells, any more or less N than a stoichiometric face has was priced at whichever end of the semiconductor's range of chemical potentials favours it least", "the search could add or remove outer atoms, so the element that meets the contact needn't be the one that usually ends this face"], "caution": "Some of these results are doubtful; see the notes after them.", "electron_barrier_eV": 0.27, "hole_barrier_eV": 2.89, "hse06_band_gap_eV": 3.15, "interface_energy_J_per_m2": 0.85, "interface_energy_with_no_reservoir_J_per_m2": 1.96, "values_are": "means over the cells", "cells_without_a_result": 0, "barrier_standard_error_eV": 0.27, "barrier_standard_error_is": "from the 0.27 eV by which such a contact's cells usually scatter", "chemical_potentials_against_the_elements_eV": {"Ga": -0.46, "N": -0.84, "Zr": -0.93}, "cells": [{"contact_face": "(001)", "contact_strains_percent": [-3.1, -5.8], "area_angstrom2": 70.4, "formula": "Ga101N72Zr25", "electron_barrier_eV": 0.27, "hole_barrier_eV": 2.89, "interface_energy_J_per_m2": 0.85, "rough_electron_barrier_at_the_opposite_face_eV": 0.09, "k_mesh": [4, 2, 1], "largest_force_eV_per_angstrom": 0.079, "relaxation_settled": true, "thickest_mixed_layer_angstrom": 1.5, "contact_atoms": 63, "contact_atoms_over_3.6_angstrom_from_the_semiconductors": 41, "structure_from_the_learned_potential": {"lattice_angstrom": [[-3.188, 5.523, 0.0], [-7.971, -8.284, 0.0], [2.211, -1.307, 37.236]], "species": ["Ga", "Ga", "Ga", "Ga", "Ga", "Ga", "Ga", "Ga", "Ga", "Ga", "Zr", "Zr", "Zr", "Zr", "Zr", "Ga", "N", "N", "N", "N", "N", "N", "Ga", "N", "N", "Zr", "Zr", "Ga", "Ga", "N", "Ga", "Ga", "Ga", "N", "N", "N", "N", "N", "N", "N", "Ga", "Ga", "Ga", "Ga", "Ga", "Ga", "Ga", "Ga", "Ga", "Ga", "Ga", "N", "N", "N", "N", "N", "N", "N", "N", "Ga", "Ga", "Ga", "Ga", "Ga", "Ga", "Ga", "Ga", "N", "N", "N", "N", "N", "N", "N", "N", "Ga", "Ga", "Ga", "Ga", "Ga", "Ga", "Ga", "Ga", "N", "N", "N", "N", "N", "N", "N", "N", "Ga", "Ga", "Ga", "Ga", "Ga", "Ga", "Ga", "Ga", "N", "N", "N", "N", "N", "N", "N", "N", "Ga", "Ga", "Ga", "Ga", "Ga", "Ga", "Ga", "Ga", "N", "N", "N", "N", "N", "N", "N", "N", "Ga", "Ga", "Ga", "Ga", "Ga", "Ga", "Ga", "Ga", "N", "N", "N", "N", "N", "N", "N", "N", "Ga", "Ga", "Ga", "Ga", "Ga", "Ga", "Ga", "Zr", "N", "N", "N", "N", "N", "N", "N", "N", "Zr", "Zr", "Zr", "Zr", "Zr", "Ga", "Ga", "Ga", "Ga", "Ga", "Ga", "Ga", "Ga", "Ga", "Ga", "Ga", "Zr", "Zr", "Zr", "Ga", "Ga", "Ga", "Zr", "Zr", "Zr", "Ga", "Ga", "Ga", "Ga", "Ga", "Ga", "Ga", "Ga", "Ga", "Zr", "Zr", "Zr", "Ga", "Ga", "Ga", "Zr", "Zr", "Zr"], "cartesian_positions_angstrom": [[-3.907, -4.4, -13.883], [-6.881, -1.467, -13.763], [-3.914, 1.762, -13.71], [-4.583, -0.618, -13.832], [-1.322, 1.791, -13.766], [-6.605, -3.997, -13.727], [-9.176, -3.918, -13.636], [-6.341, -6.603, -13.486], [-3.811, 4.58, -13.394], [-5.88, 3.309, -14.062], [-6.274, 0.092, -11.389], [-4.776, -2.765, -11.925], [-2.766, 0.048, -11.87], [-7.872, -2.62, -11.148], [-9.228, -5.525, -11.104], [-3.03, 5.568, -11.003], [-6.121, -1.768, -10.167], [-4.471, 0.665, -10.449], [-4.618, -4.499, -10.299], [-3.156, -1.83, -10.906], [-7.695, -4.504, -10.149], [-1.463, 0.866, -10.205], [-6.177, -5.463, -10.987], [-9.498, -1.749, -10.127], [-2.756, 3.814, -10.271], [-4.533, 2.736, -10.872], [-4.222, -1.061, -9.407], [-4.686, -4.521, -8.324], [-1.531, 0.919, -8.242], [-6.268, -5.469, -7.557], [-9.536, -1.79, -8.18], [-7.877, -4.59, -8.184], [-3.017, 3.758, -8.333], [-4.718, 2.879, -8.745], [-3.146, 0.002, -7.52], [-4.664, -2.679, -7.57], [-6.3, 0.058, -7.565], [-9.507, -5.524, -7.57], [-7.93, -8.284, -7.547], [-7.961, -2.757, -7.523], [-2.709, -2.021, -7.36], [-6.432, -1.83, -8.101], [-4.725, 1.252, -7.682], [-7.986, -2.771, -5.524], [-6.394, -0.003, -5.529], [-4.772, 2.731, -5.414], [-6.357, -5.514, -5.565], [-4.807, -2.762, -5.508], [-3.165, 0.022, -5.43], [-9.549, -5.52, -5.565], [0.016, -0.014, -5.553], [-9.566, -1.832, -4.918], [-4.778, -4.594, -4.909], [-3.23, -1.825, -4.841], [-7.959, -4.61, -4.919], [-6.395, -1.841, -4.922], [-4.789, 0.874, -4.854], [-3.164, 3.677, -4.887], [-1.566, 0.927, -4.912], [-9.565, -1.841, -2.917], [-4.783, -4.602, -2.917], [-3.188, -1.841, -2.917], [-7.971, -4.602, -2.917], [-6.377, -1.841, -2.917], [-4.783, 0.92, -2.917], [-3.188, 3.682, -2.917], [-1.594, 0.92, -2.917], [-7.971, -2.761, -2.277], [-6.377, 0.0, -2.277], [-4.783, 2.761, -2.277], [-6.377, -5.522, -2.277], [-4.783, -2.761, -2.277], [-3.188, 0.0, -2.277], [-9.565, -5.522, -2.277], [0.0, 0.0, -2.277], [-7.971, -2.761, -0.32], [-6.377, 0.0, -0.32], [-4.783, 2.761, -0.32], [-6.377, -5.522, -0.32], [-4.783, -2.761, -0.32], [-3.188, 0.0, -0.32], [-9.565, -5.522, -0.32], [0.0, 0.0, -0.32], [-9.565, -1.841, 0.32], [-4.783, -4.602, 0.32], [-3.188, -1.841, 0.32], [-7.971, -4.602, 0.32], [-6.377, -1.841, 0.32], [-4.783, 0.92, 0.32], [-3.188, 3.682, 0.32], [-1.594, 0.92, 0.32], [-9.565, -1.841, 2.277], [-4.783, -4.602, 2.277], [-3.188, -1.841, 2.277], [-7.971, -4.602, 2.277], [-6.377, -1.841, 2.277], [-4.783, 0.92, 2.277], [-3.188, 3.682, 2.277], [-1.594, 0.92, 2.277], [-7.971, -2.761, 2.917], [-6.377, 0.0, 2.917], [-4.783, 2.761, 2.917], [-6.377, -5.522, 2.917], [-4.783, -2.761, 2.917], [-3.188, 0.0, 2.917], [-9.565, -5.522, 2.917], [0.0, 0.0, 2.917], [-7.964, -2.758, 4.847], [-6.37, 0.0, 4.862], [-4.79, 2.76, 4.867], [-6.368, -5.515, 4.849], [-4.779, -2.754, 4.856], [-3.192, 0.004, 4.864], [-9.569, -5.523, 4.852], [-0.005, 0.007, 4.854], [-9.558, -1.837, 5.487], [-4.772, -4.592, 5.518], [-3.196, -1.834, 5.54], [-7.969, -4.601, 5.491], [-6.373, -1.843, 5.53], [-4.785, 0.916, 5.546], [-3.193, 3.686, 5.499], [-1.604, 0.922, 5.525], [-9.544, -1.833, 7.405], [-7.968, -4.599, 7.408], [-3.191, 3.701, 7.423], [-4.768, -4.59, 7.444], [-6.384, -1.858, 7.461], [-3.203, -1.827, 7.475], [-1.603, 0.93, 7.462], [-4.79, 0.906, 7.489], [-6.363, -5.511, 8.051], [-11.138, -2.733, 8.059], [-4.785, 2.769, 8.079], [-9.565, -5.498, 8.073], [-7.98, -2.777, 8.105], [-6.405, -0.028, 8.145], [-4.791, -2.765, 8.178], [-3.186, 0.003, 8.217], [-6.387, -5.514, 9.948], [-4.773, 2.796, 9.989], [-11.055, -2.677, 9.968], [-9.559, -5.404, 9.985], [-8.003, -2.832, 10.029], [-6.442, -0.092, 10.069], [-4.792, -2.759, 10.11], [-3.183, 0.013, 10.391], [-3.2, 3.772, 10.608], [-4.984, 0.978, 10.708], [-9.509, -1.762, 10.724], [-1.403, 1.047, 10.713], [-7.905, -4.653, 10.746], [-6.466, -1.923, 10.863], [-4.809, -4.633, 10.907], [-3.158, -2.007, 10.906], [-8.227, -1.076, 12.462], [-6.09, 1.779, 12.493], [-6.253, -3.647, 12.534], [-8.547, -6.323, 12.539], [-3.5, 4.137, 12.719], [-3.358, 1.413, 13.144], [-8.856, -3.674, 13.235], [-4.497, -2.388, 14.662], [-4.894, 0.195, 14.7], [-10.347, -2.204, 14.712], [-7.633, 0.516, 14.723], [-7.059, -5.205, 14.763], [-1.746, 0.252, 14.767], [-7.186, -2.211, 14.812], [-5.038, 3.172, 14.81], [-2.105, 2.96, 14.88], [-8.757, -1.114, 16.947], [-3.441, 4.419, 16.89], [-6.13, 1.639, 16.902], [-8.698, -3.75, 16.696], [-3.41, 1.774, 17.093], [-6.081, -1.025, 17.104], [-6.014, -3.67, 16.97], [-8.648, -6.4, 17.011], [-3.385, -0.884, 16.961], [-7.498, -2.48, 19.1], [-1.954, 3.354, 19.103], [-4.844, 0.385, 19.05], [-7.632, 0.428, 19.136], [-10.294, -2.332, 19.166], [-5.014, 3.234, 19.102], [-7.118, -5.234, 19.141], [-1.717, 0.278, 19.1], [-4.45, -2.525, 19.114], [-8.739, -1.15, 21.322], [-3.448, 4.387, 21.473], [-6.053, 1.624, 21.385], [-8.69, -3.75, 21.734], [-3.372, 1.826, 20.622], [-6.072, -1.047, 21.01], [-6.042, -3.694, 21.256], [-8.679, -6.361, 21.292], [-3.384, -0.832, 21.098]]}, "structure_relaxed_in_r2scan": {"lattice_angstrom": [[-3.188, 5.523, 0.0], [-7.971, -8.284, 0.0], [2.178, -1.239, 37.258]], "species": ["Ga", "Ga", "Ga", "Ga", "Ga", "Ga", "Ga", "Ga", "Ga", "Ga", "Zr", "Zr", "Zr", "Zr", "Zr", "Ga", "N", "N", "N", "N", "N", "N", "Ga", "N", "N", "Zr", "Zr", "Ga", "Ga", "N", "Ga", "Ga", "Ga", "N", "N", "N", "N", "N", "N", "N", "Ga", "Ga", "Ga", "Ga", "Ga", "Ga", "Ga", "Ga", "Ga", "Ga", "Ga", "N", "N", "N", "N", "N", "N", "N", "N", "Ga", "Ga", "Ga", "Ga", "Ga", "Ga", "Ga", "Ga", "N", "N", "N", "N", "N", "N", "N", "N", "Ga", "Ga", "Ga", "Ga", "Ga", "Ga", "Ga", "Ga", "N", "N", "N", "N", "N", "N", "N", "N", "Ga", "Ga", "Ga", "Ga", "Ga", "Ga", "Ga", "Ga", "N", "N", "N", "N", "N", "N", "N", "N", "Ga", "Ga", "Ga", "Ga", "Ga", "Ga", "Ga", "Ga", "N", "N", "N", "N", "N", "N", "N", "N", "Ga", "Ga", "Ga", "Ga", "Ga", "Ga", "Ga", "Ga", "N", "N", "N", "N", "N", "N", "N", "N", "Ga", "Ga", "Ga", "Ga", "Ga", "Ga", "Ga", "Zr", "N", "N", "N", "N", "N", "N", "N", "N", "Zr", "Zr", "Zr", "Zr", "Zr", "Ga", "Ga", "Ga", "Ga", "Ga", "Ga", "Ga", "Ga", "Ga", "Ga", "Ga", "Zr", "Zr", "Zr", "Ga", "Ga", "Ga", "Zr", "Zr", "Zr", "Ga", "Ga", "Ga", "Ga", "Ga", "Ga", "Ga", "Ga", "Ga", "Zr", "Zr", "Zr", "Ga", "Ga", "Ga", "Zr", "Zr", "Zr"], "cartesian_positions_angstrom": [[-4.021, -4.565, -13.884], [-6.794, -1.507, -13.808], [-3.865, 1.594, -13.615], [-4.45, -0.8, -13.823], [-1.263, 1.619, -13.73], [-6.655, -4.054, -13.732], [-9.219, -4.067, -13.633], [-6.383, -6.675, -13.422], [-3.798, 4.436, -13.369], [-5.799, 3.054, -14.142], [-6.237, -0.004, -11.422], [-4.773, -2.885, -11.974], [-2.71, -0.066, -11.778], [-7.913, -2.627, -11.286], [-9.17, -5.578, -11.097], [-2.962, 5.475, -11.015], [-6.109, -1.938, -10.192], [-4.419, 0.483, -10.237], [-4.549, -4.587, -10.25], [-3.071, -1.997, -10.939], [-7.682, -4.553, -10.125], [-1.398, 0.799, -10.208], [-6.136, -5.502, -10.942], [-9.462, -1.823, -10.082], [-2.742, 3.712, -10.252], [-4.478, 2.583, -10.887], [-4.209, -1.438, -9.452], [-4.696, -4.604, -8.307], [-1.517, 0.837, -8.26], [-6.271, -5.53, -7.52], [-9.53, -1.856, -8.182], [-7.867, -4.648, -8.206], [-2.999, 3.677, -8.336], [-4.701, 2.751, -8.69], [-3.126, -0.096, -7.534], [-4.652, -2.747, -7.538], [-6.296, -0.015, -7.559], [-9.492, -5.597, -7.549], [-7.919, -8.355, -7.531], [-7.961, -2.823, -7.482], [-2.641, -2.087, -7.328], [-6.465, -1.902, -8.147], [-4.705, 0.921, -8.242], [-7.977, -2.784, -5.519], [-6.366, 0.007, -5.565], [-4.8, 2.794, -5.382], [-6.347, -5.532, -5.559], [-4.804, -2.764, -5.517], [-3.193, 0.034, -5.501], [-9.54, -5.548, -5.57], [0.013, -0.032, -5.56], [-9.566, -1.85, -4.895], [-4.766, -4.601, -4.896], [-3.288, -1.778, -4.784], [-7.955, -4.624, -4.894], [-6.394, -1.835, -4.902], [-4.79, 0.926, -4.867], [-3.145, 3.67, -4.861], [-1.575, 0.904, -4.898], [-9.565, -1.841, -2.917], [-4.783, -4.602, -2.917], [-3.188, -1.841, -2.917], [-7.971, -4.602, -2.917], [-6.377, -1.841, -2.917], [-4.783, 0.92, -2.917], [-3.188, 3.682, -2.917], [-1.594, 0.92, -2.917], [-7.971, -2.761, -2.277], [-6.377, 0.0, -2.277], [-4.783, 2.761, -2.277], [-6.377, -5.522, -2.277], [-4.783, -2.761, -2.277], [-3.188, 0.0, -2.277], [-9.565, -5.522, -2.277], [0.0, 0.0, -2.277], [-7.971, -2.761, -0.32], [-6.377, 0.0, -0.32], [-4.783, 2.761, -0.32], [-6.377, -5.522, -0.32], [-4.783, -2.761, -0.32], [-3.188, 0.0, -0.32], [-9.565, -5.522, -0.32], [0.0, 0.0, -0.32], [-9.565, -1.841, 0.32], [-4.783, -4.602, 0.32], [-3.188, -1.841, 0.32], [-7.971, -4.602, 0.32], [-6.377, -1.841, 0.32], [-4.783, 0.92, 0.32], [-3.188, 3.682, 0.32], [-1.594, 0.92, 0.32], [-9.565, -1.841, 2.277], [-4.783, -4.602, 2.277], [-3.188, -1.841, 2.277], [-7.971, -4.602, 2.277], [-6.377, -1.841, 2.277], [-4.783, 0.92, 2.277], [-3.188, 3.682, 2.277], [-1.594, 0.92, 2.277], [-7.971, -2.761, 2.917], [-6.377, 0.0, 2.917], [-4.783, 2.761, 2.917], [-6.377, -5.522, 2.917], [-4.783, -2.761, 2.917], [-3.188, 0.0, 2.917], [-9.565, -5.522, 2.917], [0.0, 0.0, 2.917], [-7.966, -2.764, 4.858], [-6.368, -0.001, 4.877], [-4.794, 2.757, 4.888], [-6.368, -5.52, 4.86], [-4.776, -2.754, 4.87], [-3.194, 0.003, 4.879], [-9.574, -5.53, 4.868], [-0.011, 0.004, 4.868], [-9.56, -1.842, 5.473], [-4.773, -4.593, 5.502], [-3.197, -1.831, 5.539], [-7.97, -4.606, 5.474], [-6.373, -1.846, 5.511], [-4.784, 0.915, 5.546], [-3.195, 3.684, 5.489], [-1.605, 0.918, 5.524], [-9.545, -1.841, 7.41], [-7.964, -4.609, 7.41], [-3.197, 3.697, 7.432], [-4.766, -4.589, 7.449], [-6.373, -1.859, 7.463], [-3.201, -1.803, 7.512], [-1.62, 0.916, 7.497], [-4.774, 0.9, 7.528], [-6.36, -5.52, 8.023], [-11.138, -2.741, 8.042], [-4.789, 2.772, 8.074], [-9.566, -5.498, 8.048], [-7.969, -2.782, 8.064], [-6.405, -0.03, 8.116], [-4.783, -2.766, 8.164], [-3.187, 0.011, 8.253], [-6.384, -5.546, 9.955], [-4.786, 2.797, 10.006], [-11.05, -2.702, 9.98], [-9.55, -5.41, 9.977], [-7.978, -2.84, 10.016], [-6.473, -0.095, 10.066], [-4.796, -2.767, 10.136], [-3.196, 0.041, 10.601], [-3.2, 3.752, 10.612], [-5.024, 0.974, 10.663], [-9.481, -1.802, 10.671], [-1.378, 1.06, 10.653], [-7.895, -4.654, 10.693], [-6.455, -1.917, 10.832], [-4.838, -4.643, 10.858], [-3.171, -2.004, 10.899], [-8.255, -1.145, 12.5], [-6.052, 1.742, 12.533], [-6.3, -3.733, 12.536], [-8.666, -6.371, 12.572], [-3.497, 4.047, 12.769], [-3.371, 1.345, 13.16], [-8.853, -3.742, 13.278], [-4.489, -2.475, 14.641], [-4.869, 0.127, 14.731], [-10.375, -2.306, 14.698], [-7.62, 0.451, 14.723], [-7.05, -5.292, 14.757], [-1.794, 0.152, 14.778], [-7.165, -2.279, 14.806], [-5.073, 3.109, 14.839], [-2.152, 2.885, 14.901], [-8.777, -1.19, 16.961], [-3.466, 4.332, 16.915], [-6.15, 1.57, 16.945], [-8.709, -3.821, 16.753], [-3.42, 1.684, 17.067], [-6.107, -1.088, 17.075], [-6.007, -3.729, 16.983], [-8.635, -6.476, 16.983], [-3.412, -0.969, 16.985], [-7.509, -2.545, 19.114], [-1.95, 3.254, 19.1], [-4.866, 0.289, 19.082], [-7.661, 0.368, 19.17], [-10.322, -2.394, 19.201], [-5.05, 3.185, 19.144], [-7.147, -5.307, 19.164], [-1.756, 0.228, 19.114], [-4.488, -2.57, 19.156], [-8.781, -1.2, 21.359], [-3.478, 4.322, 21.452], [-6.086, 1.558, 21.383], [-8.722, -3.813, 21.576], [-3.398, 1.753, 20.618], [-6.106, -1.11, 21.026], [-6.039, -3.745, 21.295], [-8.703, -6.434, 21.367], [-3.4, -0.872, 21.185]]}}], "notes_on_the_results": {"notes": ["in cell 1 one or more of the contact's atoms have at least four N neighbours, as in their nitride, which the mixed layer's thickness can miss; the barrier is that of this reacted interface", "at electron barriers under 0.29 eV the Fermi level is inside r²SCAN's own conduction band, whose electrons may hold the barrier up", "the search could add or remove atoms at the chemical potentials given, as if from a reservoir, and the interface energy includes what that gained; had the two crystals been their only source, with pure elements left over, the same cells would give 1.96 J/m², or less if those elements reacted in turn"]}, "run_times": ["structure search with the learned potential PET-MAD (198 atoms): 933 s on 16 vCPUs (AMD EPYC).", "r²SCAN relaxation in our DFT code (198 atoms): 704 s on 16 vCPUs (AMD EPYC).", "r²SCAN single point in our DFT code (198 atoms): 944 s on 16 vCPUs (Intel Xeon)."]}